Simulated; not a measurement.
{"material": "amorphous Ta₈₉La₁₁ oxide", "nominal_atomic_percent": {"La": 3.24, "O": 70.5, "Ta": 26.25}, "how_its_cells_were_made": "The learned potential PET-MAD-S 1.6 cooled 6 melts of about 102 atoms (starting temperature 4200 to 4500 K) at 93 to 99 K/ps, with its pressure corrected to DFT's, to 45% of their starting temperature, and then to 300 K in a few ps. VASP, in r²SCAN+rVV10 without spin, then relaxed each glass's atoms and volume at 0 K. Springs kept the hot anions from pairing. So fast a quench leaves more disorder than a real glass has, and the composition may really crystallise or unmix.", "cell": "Number 5 of 6. One cell's values scatter about the glass's.", "atoms_in_the_cell": {"La": 3, "O": 72, "Ta": 27}, "structure": {"method": "A learned potential's quench, last relaxed in r²SCAN+rVV10 by our DFT code.", "cubic_cell_side_angstrom": 11.272, "positions_angstrom": {"La": [[4.1, 8.96, 2.31], [3.41, 0.08, 5.6], [8.86, 3.3, 9.75]], "O": [[10.44, 8.34, 9.07], [0.54, 1.72, 6.55], [9.62, 7.87, 3.12], [1.28, 8.71, 10.42], [2.62, 0.33, 10.79], [0.59, 2.33, 9.22], [7.96, 9.34, 4.86], [0.13, 10.74, 9.72], [9.45, 10.2, 0.27], [0.13, 2.37, 3.91], [6.55, 9.7, 10.75], [0.09, 6.27, 4.21], [5.1, 3.28, 10.6], [6.68, 4.18, 8.56], [4.33, 6.77, 3.03], [3.82, 1.92, 4.32], [6.89, 11.24, 5.93], [0.26, 0.27, 1.28], [2.17, 10.72, 8.0], [7.52, 6.67, 1.86], [8.11, 4.51, 0.27], [7.97, 11.04, 2.49], [10.03, 7.27, 0.48], [9.01, 2.23, 2.36], [10.7, 6.61, 6.76], [9.06, 6.0, 9.51], [3.71, 3.34, 1.6], [6.72, 3.77, 2.74], [4.99, 7.23, 8.58], [5.09, 5.46, 1.12], [2.52, 10.6, 2.56], [0.69, 4.27, 5.68], [10.97, 4.51, 10.64], [8.28, 8.44, 7.36], [7.0, 3.74, 5.42], [1.91, 4.45, 3.07], [0.46, 9.0, 6.7], [9.45, 4.32, 4.09], [7.86, 1.05, 0.18], [9.04, 1.72, 5.05], [4.23, 8.03, 0.21], [0.27, 8.93, 1.53], [7.0, 1.74, 8.9], [2.47, 5.18, 0.15], [6.5, 9.05, 2.76], [7.9, 5.87, 7.0], [1.8, 2.55, 0.19], [6.9, 7.09, 10.52], [4.5, 9.73, 9.18], [5.17, 0.73, 10.31], [3.38, 2.2, 9.34], [10.0, 3.84, 7.72], [4.23, 9.07, 6.24], [9.89, 10.91, 6.34], [4.59, 0.9, 7.65], [5.04, 6.14, 6.22], [4.52, 4.44, 3.53], [4.78, 1.2, 1.59], [10.89, 5.26, 2.07], [0.82, 8.59, 3.93], [10.18, 1.71, 11.17], [6.54, 1.52, 3.78], [6.91, 6.52, 4.29], [4.94, 10.59, 3.97], [4.77, 3.58, 7.18], [2.4, 6.87, 5.84], [10.31, 11.22, 3.35], [1.11, 11.07, 4.73], [1.92, 6.9, 2.06], [8.06, 10.76, 8.61], [1.61, 4.59, 8.44], [2.4, 7.92, 8.22]], "Ta": [[0.72, 7.51, 5.57], [6.77, 10.84, 3.97], [0.62, 1.05, 10.69], [9.21, 6.88, 7.85], [3.91, 7.49, 7.01], [0.17, 4.25, 3.8], [9.41, 0.61, 1.52], [1.38, 4.12, 10.3], [0.45, 3.47, 7.37], [5.95, 5.57, 2.74], [3.19, 5.38, 1.98], [5.3, 2.66, 8.75], [0.76, 10.32, 2.88], [8.16, 3.0, 3.97], [1.07, 9.18, 8.55], [4.93, 2.53, 3.04], [6.27, 4.79, 6.76], [8.24, 10.27, 6.8], [10.83, 0.94, 5.1], [7.03, 0.14, 10.13], [3.62, 0.09, 9.08], [3.84, 2.09, 0.15], [0.02, 7.06, 2.38], [8.34, 6.27, 0.09], [7.81, 7.93, 3.51], [5.4, 8.25, 10.15], [10.72, 8.96, 10.95]]}}, "density": {"method": "The volume that VASP's r²SCAN+rVV10 gave after the learned potential's quench.", "known_error": "It was 4% from the measured density (root mean square) in 45 oxide glasses and dense films.", "g_per_cm3": 7.48}, "thermal_conductivity": {"method": "Calculated by the harmonic theory of Allen and Feldman, in r²SCAN+rVV10 without spin, by our plane-wave PAW DFT code. That relaxed the cell's atoms again at its volume, to 0.003 eV/Å, and found its force constants by perturbation theory, at 500 eV and Γ. They were interpolated to 4×4×4 wavevectors, with the long-ranged forces of the Born charges. A mode's diffusivity sums its couplings to the others by the heat flux, and we gave that sum's delta function a Gaussian's standard deviation of 1.1 meV, which is four spacings of the lower half of the modes. The modes have Bose–Einstein statistics, and the structure is frozen at every temperature. Anharmonicity, the long free paths of sound waves, any electrons' heat and a film's interfaces are left out.", "known_error": "It usually reads low, and it failed its check on films. For about 55 bulk oxide glasses at room temperature, it gave a median 0.8 of the measured value, and 0.65 to 1.1 for eight in ten. About a quarter of those were measured as diffusivities, which we multiplied by our own heat capacities. For 19 oxide and nitride films the median was 0.8 too, but that range was 0.5 to 1.6, and it predicted the changes between one laboratory's films no better than assuming none. In–Zn and In–Ga–Zn oxides read 0.45 to 0.75, and no oxide of Hf or Zr could be checked. Other temperatures are nearly unchecked, and the cold values can be much lower still, as Si₃N₄'s was at 100 K.", "cautions": ["Some of these results are doubtful; see the notes after them."], "at_300_k_w_per_m_k": 0.635, "along_x_y_and_z_at_300_k_w_per_m_k": [0.619, 0.614, 0.672], "by_temperature_w_per_m_k": {"100 K": 0.338, "150 K": 0.448, "200 K": 0.529, "250 K": 0.59, "300 K": 0.635, "400 K": 0.695, "500 K": 0.731, "600 K": 0.753}, "notes_on_the_results": {"cautions": ["In this cell, some interpolated modes away from Γ are imaginary, and are left out."]}}, "dielectric_response": {"method": "Perturbation theory in r²SCAN+rVV10 by our DFT code, on a shifted 2×2×2 mesh, with the ions' part from the harmonic modes at Γ. One soft mode can dominate that part in a cell.", "known_error": "These weren't themselves checked against measurements. In 356 oxide cells both constants were a median 2% above those of a method in VASP, whose static constant erred by about 25% against measured oxides. That one was 1.6 to 1.8 times too high for five of nine films with much La or Zr, and only 0.4 to 0.6 of the four highest measured constants, those of Nb₂O₅, SrTa₂O₆, LaLuO₃ and a bismuth borate.", "electronic_dielectric_constant": 4.21, "static_dielectric_constant": 18.5, "mean_born_charges_e": {"La": 4.6, "O": -2.41, "Ta": 5.92}}, "run_times": ["r²SCAN+rVV10 relaxation, perturbation theory with a field and Allen–Feldman sums in our DFT code (102 atoms): 517 s on 16 vCPUs (AMD EPYC)."]}